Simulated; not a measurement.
{"formula": "NbCuGa2", "space_group": "P4/mmm", "property": "surface energy and work function", "of": {"face": "(0 0 1)", "termination": "half a plane of Ga, with NbCu at 1.89 Å beneath it as cut"}, "method": {"name": "r²SCAN on a slab", "program": "dft", "known_error": "In our r²SCAN tests, work functions were 0.2 eV too low on average and up to 0.7 (37 faces of 16 crystals), and five elements' mean surface energies within 21% of measurement; compounds' are untested."}, "notes": ["The surface stress is rough: in our test on one face of a metal, it went from 0.8 to 1.9 N/m with the mesh and the thickness.", "The cut leaves half of one plane on each side, and a face that ends in a whole plane can have very different values.", "The cut breaks 25.7 Cu–Ga (2.73 Å), 25.7 Nb–Ga (2.73 Å) and 12.9 Ga–Ga (2.79 Å) bonds per nm², for the two new faces together.", "The slab is bare and stoichiometric. A learned potential (PET-OMat) chose its cut and starting positions, from which r²SCAN relaxed it. A reconstruction may have been missed, and no other thickness was tried."], "structure": {"cell": {"a": 3.943, "c": 3.772}, "sites": [["Nb", "1a", 0, 0, 0], ["Cu", "1c", 0.5, 0.5, 0], ["Ga", "2e", 0, 0.5, 0.5]], "relaxed_in": "r²SCAN", "starting_structure": "a calculated one from the Alexandria database", "slab": {"atoms": 32, "thickness_A": 15.1, "surface_cell": {"a": 5.58, "b": 5.58, "gamma": 90.0}}}, "values": {"surface_energy_J_per_m2": 2.09, "work_function_eV": 4.5, "tensile_surface_stress_averaged_over_directions_N_per_m": 1.4, "outer_atoms_move_out_from_slab_middle_A": {"Ga": -0.17}}, "ground_state": {"method": "r²SCAN", "program": "dft", "energy_above_hull_meV_per_atom": 14, "magnetic_order": "none"}, "notes_on_the_results": {"notes": ["Another cut of this face gives 2.31 J/m², as the mean of its two sides."]}, "run_times": {"this_property": ["The learned potential PET-OMat, first guess at the structure, which DFT may not use (4 atoms): 9 s on 4 vCPUs (AMD EPYC).", "The learned potential PET-OMat, screening and relaxations of candidate slabs, 3 runs (at most 112 atoms): from 19 s (1 face) to 2.0 min (13 faces) on 16 vCPUs, summing to 2.7 min.", "r²SCAN relaxation in a fixed cell, 4 runs (cell with vacuum): from 13 s (16 atoms, 100 k-points, 5 steps) to 31 s (28 atoms, 49 k-points, 5 steps) on 16 vCPUs (AMD EPYC), summing to 92 s.", "r²SCAN single point, 3 runs (cell with vacuum): from 27 s (28 atoms, 100 k-points) to 34 s (32 atoms, 100 k-points) on 16 vCPUs, summing to 89 s.", "r²SCAN single point, 5 runs: from 13 s (4 atoms, 3,528 k-points) to 48 s (16 atoms, 196 k-points, cell with vacuum) on 4 vCPUs (AMD EPYC), summing to 2.2 min.", "Together these used 1.7 vCPU-hours.", "These runs were for 4 cuts of its faces together."]}}